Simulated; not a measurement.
{"formula": "MoO2F2", "space_group": "Pmc2_1", "property": "electronic permittivity and Born charges", "method": {"name": "HSE06 perturbation theory, with the ions held, on the structure from r²SCAN+rVV10", "program": "dft", "known_error": "In our tests of HSE06 on 19 crystals without moments, the electronic permittivity was typically 2% from the measured one, and at worst 35% too low."}, "notes": ["The indices and the reflectance, at normal incidence, hold well below the gap and above the vibrations, and the polarisability is by Clausius and Mossotti's relation. A single permittivity is a mean over directions, and the single index and the reflectance follow from the mean electronic permittivity. The principal indices are listed lowest first, and the birefringence is their spread.", "Tensors have x along a and y in the plane of a and b, and a Born tensor is that of the atom at its site's listed position, with a row for each direction of the field. An element's sites are numbered in the structure's order.", "The structure's stability wasn't tested in HSE06.", "The remaining notes are on the crystal's structure and ground state.", "In a wide-gap oxide of Ti, V, Nb, Ta, Mo or W, the gap in r²SCAN+rVV10 is typically 0 to 15% below the measured edge of absorption, by our tests."], "caution": "The crystal's structure or ground state is in some doubt; see the notes after the results.", "values": {"electronic_permittivity": 2.46, "refractive_index": 1.57, "principal_refractive_indices": [1.376, 1.646, 1.667], "birefringence": 0.291, "reflectance_below_the_gap": 0.049, "electronic_polarisability_Å3_per_formula_unit": 7.67, "electronic_permittivity_tensor": [[1.89, 0, 0], [0, 2.71, 0], [0, 0, 2.78]], "born_charges_e": [{"site": "Mo", "mean": 5.5, "tensor": [[3.51, 0, 0], [0, 6.33, -0.23], [0, -0.9, 6.67]]}, {"site": "O1", "mean": -1.92, "tensor": [[-0.38, 0, 0], [0, -0.79, 0.54], [0, 0.59, -4.59]]}, {"site": "O2", "mean": -1.83, "tensor": [[-0.37, 0, 0], [0, -4.3, 0.23], [0, 0.76, -0.81]]}, {"site": "F", "mean": -0.88, "tensor": [[-1.38, -0.2, 0.19], [-0.32, -0.62, 0.13], [0.31, 0.09, -0.63]]}]}, "structure": {"cell": {"a": 6.38, "b": 3.944, "c": 7.793}, "sites": [["Mo", "2a", 0, 0.0614, 0], ["O", "2a", 0, 0.0063, 0.219], ["O", "2a", 0, 0.4935, 0.9765], ["F", "4c", 0.278, 0.0289, 0.4558]], "relaxed_in": "r²SCAN+rVV10", "starting_structure": "a calculated one from the Alexandria database"}, "ground_state": {"method": "r²SCAN+rVV10", "program": "dft", "energy_above_hull_meV_per_atom": 61, "magnetic_order": "none"}, "notes_on_the_results": {"notes": ["Light that passes straight through the layers has indices of 1.646 and 1.667, which differ by 0.021.", "The remaining notes are on the crystal's structure and ground state.", "The crystal lies 61 meV per atom above another structure of this formula, one from Alexandria in space group Cmcm."]}, "run_times": {"this_property": ["HSE06 single point (10 atoms, 12 k-points): 13 s on 16 vCPUs (Intel Xeon).", "HSE06 DFPT permittivity and Born charges with their ground state (10 atoms, 12 k-points, 96-point k-mesh for the field's response in a reduced basis, 192-point k-mesh for the sum of the electric susceptibility, 12-point k-mesh for the exact exchange in that response): 41 min on 16 vCPUs (Intel Xeon).", "Together these used 11 vCPU-hours."]}}